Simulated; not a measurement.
{"formula": "Ti2CSe", "space_group": "R3m", "property": "orbital make-up of the electronic states", "method": {"name": "r²SCAN, with Löwdin's projections of the states", "program": "our DFT code", "known_error": "In our tests on 61 crystals, our DFT code and VASP agreed within 0.05 eV on a centre and 1 point on a share nine times in ten, but another choice of orbitals often changes a share by 10 to 60% of itself, and typically moves a centre by 0.1 eV, or by 0.3 for an early metal's d and 0.7 for a metal's p."}, "notes": ["Our DFT code projects the states on free atoms' orbitals, made orthogonal by Löwdin's method, and our own script averages over energy, so counts and shares are approximate.", "A shell's centre is the mean energy of the middle 80% of its filled states, over all its element's atoms, and its marks are the means around their 10% and 90% points. Its count includes its share of the bonds, so a formally empty shell has one too.", "Energies are from the Fermi level, and states are counted down to −17 eV. A shell may have gaps between its marks, so its centre is a mean and needn't be a level. Weight in a distant band can pull a mark far out, and the centre too.", "Densities of states are of both spins, and are converged to about 5%, except beside narrow peaks and in dips. Those at the Fermi level are averaged over about 0.1 eV, so beside a steep edge they take in its tail.", "The rest of the states lies in shells that aren't named, such as most elements' outer s, or in no orbital, as between the atoms. Most metals' empty p shells aren't projected on, so their neighbours' counts and shares take in part of that weight.", "These states are calculated without spin–orbit coupling, which would split Se 4p."], "caution": "The crystal's structure or ground state is in some doubt; see the notes after the results.", "values": {"filled_shells": {"Ti 3d": {"electrons_per_atom": 2.9, "centre_eV": -3.04, "lower_mark_eV": -7.8, "upper_mark_eV": -0.7}, "C 2p": {"electrons_per_atom": 3.4, "centre_eV": -3.72, "lower_mark_eV": -5.5, "upper_mark_eV": -2.6}, "Se 4p": {"electrons_per_atom": 4.6, "centre_eV": -4.76, "lower_mark_eV": -6.9, "upper_mark_eV": -2.3}}, "states_at_the_fermi_level_per_eV_per_atom": 0.17, "mean_states_per_eV_per_atom_in_ranges_from_the_fermi_level": {"−1.5 to 0 eV": 0.33, "−0.3 to 0 eV": 0.12, "0 to 0.3 eV": 0.3, "0 to 1.5 eV": 0.72}, "shares_at_the_fermi_level_percent": {"Ti 3d": 90, "C 2p": 3, "Se 4p": 3, "the rest": 4}, "states_at_the_fermi_level_per_eV_per_atom_of_its_element": {"Ti 3d": 0.31, "C 2p": 0.022, "Se 4p": 0.021}}, "structure": {"cell": {"a": 3.242, "c": 17.683}, "sites": [["Ti", "3a", 0, 0, 0], ["Ti", "3a", 0, 0, 0.2084], ["C", "3a", 0, 0, 0.6005], ["Se", "3a", 0, 0, 0.7702]], "relaxed_in": "r²SCAN", "starting_structure": "a calculated one from the Alexandria database"}, "ground_state": {"method": "r²SCAN", "program": "our DFT code", "energy_above_hull_meV_per_atom": 46, "magnetic_order": "none"}, "notes_on_the_results": {"notes": ["Within 1.5 eV of the Fermi level the density of states, per eV and atom and averaged over about 0.1 eV, is highest (1.34) at the upper end of that range. Within 1.5 eV of the Fermi level it is lowest (0.11) at −0.20 eV.", "The remaining notes are on the crystal's structure and ground state.", "The crystal lies 46 meV per atom above another structure of this formula, one built by analogy with a form of Ti₂CS, in space group P6_3/mmc."]}, "run_times": {"this_property": ["Our DFT code, r²SCAN single point with density of states (4 atoms, 13×13×13 k-mesh, 24×24×24 k-mesh for the density of states): 12 s on 16 vCPUs (AMD EPYC)."]}}